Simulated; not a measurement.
{"formula": "Sr2CoTaO6", "space_group": "Fm-3m", "property": "electric field gradients and quadrupole couplings", "method": {"name": "r²SCAN+U (U = 2.3 eV on Co)", "program": "dft", "known_error": "In our tests on 74 crystals, none a known magnet or with a U, 83 quadrupole couplings lay typically 10% from the measured ones, but small ones can be far off, and in four salts with nearly degenerate d orbitals Fe's Mössbauer splittings were mostly 1.6 to 3 times too large."}, "notes": ["The gradients are for atoms at rest. Vzz is the tensor's principal value of largest size. A coupling is the size of eQVzz/h, for the isotope's tabulated quadrupole moment Q (Stone, IAEA, INDC(NDS)-0833, 2021).", "Spin–orbit coupling is left out, which can move the gradients at and beside Ta. In our tests it moved some heavy elements' by next to nothing, and Bi's in Bi₂Se₃ by over half.", "The remaining notes are on the crystal's structure and ground state.", "In a compound of low-spin Fe, Co or Ni without moments, the gap in r²SCAN+U can be too wide as well as too narrow."], "structure": {"cell": {"a": 7.773}, "sites": [["Sr", "8c", 0.25, 0.25, 0.25], ["Co", "4a", 0, 0, 0], ["Ta", "4b", 0.5, 0.5, 0.5], ["O", "24e", 0.2464, 0, 0]], "relaxed_in": "r²SCAN+U (U = 2.3 eV on Co)", "starting_structure": "a calculated one from the Open Quantum Materials Database"}, "values": {"sites": {"Sr": {"Vzz_1e21_V_per_m2": 0.0}, "Co": {"Vzz_1e21_V_per_m2": 0.0}, "Ta": {"Vzz_1e21_V_per_m2": 0.0}, "O": {"Vzz_1e21_V_per_m2": 6.45, "asymmetry": 0.0, "Vzz_axis": "along ⟨100⟩ (along its bonds to Co and Ta)", "isotope": "17O", "quadrupole_coupling_size_MHz": 3.99, "highest_NQR_line_MHz": 1.2}}}, "ground_state": {"method": "r²SCAN+U", "program": "dft", "energy_above_hull_meV_per_atom": 0, "magnetic_order": "none"}, "notes_on_the_results": {"notes": ["By Löwdin's projections, O's p orbital along the axis of Vzz holds 1.56 electrons, and the two across it 1.71 each on average. These counts move charge from anions to cations, so they compare only between sites with like neighbours, and to about 0.03 electron. So small an imbalance says little about the gradient."]}, "run_times": {"this_property": ["r²SCAN+U single point with electric field gradients (10 atoms, 7×7×7 k-mesh): 5 s on 4 vCPUs (AMD EPYC).", "r²SCAN+U single point (10 atoms, 7×7×7 k-mesh): 4 s on 4 vCPUs (AMD EPYC).", "Together these used 36 vCPU-seconds."]}}